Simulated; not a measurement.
{"formula": "Pu3PbH", "space_group": "Pm-3m", "property": "electric field gradients and quadrupole couplings", "method": {"name": "r²SCAN", "program": "dft", "known_error": "In our tests on 74 crystals, none a known magnet or with a U, 83 quadrupole couplings lay typically 10% from the measured ones, but small ones can be far off, and in four salts with nearly degenerate d orbitals Fe's Mössbauer splittings were mostly 1.6 to 3 times too large."}, "notes": ["The gradients are for atoms at rest. Vzz is the tensor's principal value of largest size, in 10²¹ V/m², and η its asymmetry.", "Nothing at Pu counts as a value, since the f shell may be partly filled, and this calculation can't be relied on for which of its orbitals are filled.", "Vzz at other sites: Pb 0 by symmetry, H 0 by symmetry.", "Spin–orbit coupling is left out, which can move the gradients at and beside Pu and Pb. In our tests it moved some heavy elements' by next to nothing, and Bi's in Bi₂Se₃ by over half.", "The gradients are those of the magnetic state, whose order, uneven filling of the orbitals or slight distortion can give a site a gradient or an asymmetry that the structure's symmetry forbids.", "Our tests had no ²H.", "The remaining notes are on the crystal's structure and ground state.", "A partly filled 5f shell has several states in r²SCAN, and a calculation can end in one that is up to 0.1 eV per atom above the lowest, with another gap and another ranking of the magnetic orders. In our tests, r²SCAN's volumes for metals with moments on plutonium ran from 6% too small to 10% too large.", "The ground state's moments on plutonium are the spins alone, without the orbital moments that spin–orbit coupling brings. The real moments on plutonium, and their order, may be quite different, and in many such metals they vanish.", "DFT can miss strong correlation in the 5f bands of plutonium, so the real states at the Fermi level may be quite different.", "r²SCAN can give a metal moments that are too large, or that the real one lacks, and can choose the wrong order."], "caution": "Some of these results are doubtful; see the notes after them.", "structure": {"cell": {"a": 4.879}, "sites": [["Pu", "3c", 0, 0.5, 0.5], ["Pb", "1a", 0, 0, 0], ["H", "1b", 0.5, 0.5, 0.5]], "relaxed_in": "r²SCAN", "starting_structure": "a calculated one from the Alexandria database"}, "values": {"sites": null}, "ground_state": {"method": "r²SCAN", "program": "dft", "energy_above_hull_meV_per_atom": 0, "magnetic_order": "ferromagnetic"}, "notes_on_the_results": {"notes": ["At Pu, Vzz = −5.08 along ⟨100⟩ (towards a neighbouring H) and η = 0.", "At another element's site that isn't called unsure, a coarser mesh of k-points may change the gradient by up to a quarter, or by 0.04 × 10²¹ V/m² where it is small.", "The remaining notes are on the crystal's structure and ground state.", "Spin–orbit coupling takes the ground state's density of states at the Fermi level from 2.42 to 1.05 per eV per atom. So large a change may come from a sharp peak, and is then unreliable."]}, "run_times": {"this_property": ["r²SCAN single point with electric field gradients, 2 runs (5 atoms, spin-polarised, 800 eV cutoff): 2.5 min (1,458 k-points) and 4.1 min (3,456 k-points) on 4 vCPUs (Intel Xeon)."]}}